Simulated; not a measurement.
{"formula": "C4H4CoN2O10V4", "space_group": "P2_1/m", "property": "refractive index and optical absorption", "method": {"name": "r²SCAN+rVV10 by independent particles, moved to HSE06's gap, without excitons, local fields, phonons or spin–orbit coupling", "program": "dft", "known_error": "We have no test on magnets, and in our tests on 54 other crystals with direct gaps over 1.2 eV, it missed the refractive index measured below the gap by 3% on average."}, "notes": ["HSE06 can hold up moments and open a false gap in a compound that is really a metal, as many with one d electron or a mixed valence are.", "The onsets share the error of HSE06's gap. In our tests on 44 magnetic insulators of 3d metals, HSE06 missed the measured gap, mostly an edge of absorption, by 0.7 eV on average, and was usually too wide.", "Coordinates of k are in the reciprocal axes of the conventional cell.", "The remaining notes are on the crystal's structure and ground state.", "Without a U, the gap in r²SCAN+rVV10 of a compound with moments on an open d shell can be several times too narrow.", "r²SCAN+rVV10 can choose the wrong magnetic order, or give one to a crystal that really has none."], "structure": {"cell": {"a": 6.884, "b": 11.467, "c": 7.826, "beta": 115.97}, "sites": [["Co", "2e", 0.1863, 0.25, 0.4989], ["V", "4f", 0.0754, 0.6048, 0.9233], ["V", "4f", 0.348, 0.1047, 0.9216], ["C", "4f", 0.2152, 0.65, 0.5037], ["C", "4f", 0.4207, 0.6508, 0.5137], ["O", "2e", 0.3718, 0.25, 0.0102], ["O", "2e", 0.86, 0.25, 0.9867], ["O", "4f", 0.0859, 0.1229, 0.3021], ["O", "4f", 0.094, 0.0691, 0.9478], ["O", "4f", 0.286, 0.1233, 0.696], ["O", "4f", 0.3547, 0.5695, 0.9463], ["N", "2e", 0.4783, 0.25, 0.4836], ["N", "2e", 0.8871, 0.25, 0.5027], ["H", "4f", 0.1326, 0.5692, 0.5008], ["H", "4f", 0.49, 0.0724, 0.4787]], "relaxed_in": "r²SCAN+rVV10", "starting_structure": "a measured one from the Crystallography Open Database"}, "values": {"refractive_index_at_long_wavelengths": 2.39, "electronic_permittivity": 5.78, "refractive_index_at_589_nm": 2.61, "refractive_index_at_589_nm_by_polarisation": {"along b": 2.98, "nearly perpendicular to the ab plane": 2.4, "at 7° from a": 2.47}, "birefringence_at_long_wavelengths": 0.66, "birefringence_at_589_nm": 0.577, "abbe_number": null, "onset_of_direct_absorption_at_1_per_μm_eV": 1.64, "onset_above_band_gap_eV": 0.05, "onset_of_direct_absorption_at_10_per_μm_eV": 1.68, "direct_absorption_at_589_nm_per_μm": 23, "efficiency_of_an_ideal_solar_cell_0.5_μm_thick_by_direct_absorption_percent": 29.0}, "ground_state": {"method": "r²SCAN+rVV10", "program": "dft", "energy_above_hull_meV_per_atom": 126, "magnetic_order": "ferromagnetic", "kind_of_order_is_decided_in_this_method": false}, "notes_on_the_results": {"notes": ["Every transition is moved up by 0.77 eV, which makes the least direct gap 1.64 eV, as in HSE06. The band gap in HSE06 is 1.60 eV, and without phonons nothing is absorbed between the two.", "The transition across r²SCAN+rVV10's least direct gap, at a point near k = (0.19, 0, −0.11), is weak: its Kane energy 2|p|²/m is 0.19 eV, as a mean over polarisations. The first transition at that point whose mean Kane energy is 1 eV or more lies 2.80 eV higher. But absorption is strong just above that gap, so the transition across the least direct gap doesn't describe the edge.", "Some polarisation reaches 1 per μm at 1.64 eV, and at 2.11 eV all of them do, a spread of 0.47 eV. The first polarisation lies along b and the last at 50° from c, 90° apart.", "Up to 9 eV, the mean ε₂, smoothed by 0.1 eV, has 5 peaks, of which the lowest in energy and the most prominent are 6.2 at 1.8 eV, 5.3 at 5.4 eV, 5.3 at 6.3 eV and 4.3 at 7.9 eV.", "Light of 589 nm lies above the direct gap, so the index there is the real part of a complex one, which we haven't tested and which can change fast with the wavelength. The mean index doesn't rise from 656 nm to 486, where it is 2.72 and 1.95, so it has no Abbe number.", "The mean indices, the absorption, its onsets and the efficiency are from n and k averaged over the three principal polarisations, whose permittivities are the eigenvalues of the complex tensor. The electronic permittivity is the mean of those eigenvalues in the static limit, and so needn't be the mean index squared. At 589 nm the three polarisations have indices of 2.40, 2.47 and 2.98, and coefficients 4πk/λ of 0.82, 0.98 and 67 per μm. The onsets that are given for single polarisations are for linear ones, which needn't be these. Where the polarisations differ much, a real film or powder can be far from their mean, depending on its grains' size and orientation. Strong transitions at lower photon energies push at least one polarisation's ε₁ near or below zero there. Local fields and those transitions' lifetimes would move and weaken that resonance, so the values at this wavelength are only rough.", "Sunlight (AM1.5G) offers 25.5 mA/cm² above the band gap of 1.60 eV, of which a film 500 nm thick on a mirror, with no reflection at its front, absorbs 24.2. With only the radiative loss of a perfect absorber with that gap, a film's efficiency would be 29.0%.", "A first run for the transitions at the least direct gap, which isn't listed, settled in another electronic state. It was repeated from the ground state's saved density, and its time includes finding that density again. That density is from an SCF without the optical output, with a smearing of 0.05 eV, starting moments of up to 4.00 μB (the ground state's reach 2.48) and the default solver. The listed iterations are the optical run's alone. In a magnet one shift for all transitions is crude, and those within an ion's own shell, which colour many such crystals, are missing.", "The remaining notes are on the crystal's structure and ground state.", "The crystal's relaxation began in space group Cmcm with 50 atoms in the primitive cell, and didn't keep that symmetry."]}, "run_times": {"this_property": ["HSE06 single point with band energies (50 atoms, 18 k-points, bands at 10 k-points, spin-polarised): 3.7 min on 32 vCPUs (Intel Xeon).", "r²SCAN+rVV10 single point with independent-particle optics (50 atoms, 90 k-points, 343 bands, k·p interpolation between the k-points, spin-polarised): 9.1 min on 16 vCPUs (Intel Xeon).", "r²SCAN+rVV10 single point with independent-particle optics (50 atoms, 90 k-points, 1 k-point for the optics, 111 empty bands, spin-polarised): 12 min on 16 vCPUs (Intel Xeon).", "Together these used 7.6 vCPU-hours."]}}